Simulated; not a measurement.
{"material": "an amorphous solid of 69.1% In₂O₃, 14.1% SnO₂, 16.7% ZnO by moles", "nominal_atomic_percent": {"In": 32.8, "O": 59.88, "Sn": 3.36, "Zn": 3.97}, "how_its_cells_were_made": "The learned potential PET-MAD-S 1.6 cooled 6 melts of about 99 atoms (starting temperature 3000 to 3700 K) at 67 to 81 K/ps, with its pressure corrected to DFT's, to 45% of their starting temperature, and then to 300 K in a few ps. VASP, in r²SCAN+rVV10 without spin, then relaxed each glass's atoms and volume at 0 K. Springs kept the hot anions from pairing. So fast a quench leaves more disorder than a real glass has, and the composition may really crystallise or unmix.", "cell": "Number 5 of 6. One cell's values scatter about the glass's.", "atoms_in_the_cell": {"In": 32, "O": 58, "Sn": 3, "Zn": 4}, "structure": {"method": "A learned potential's quench, last relaxed in r²SCAN+rVV10 by our DFT code.", "cubic_cell_side_angstrom": 10.867, "positions_angstrom": {"In": [[8.47, 2.16, 0.09], [6.23, 2.81, 7.4], [8.34, 5.47, 5.43], [3.26, 1.58, 5.05], [10.4, 2.8, 6.37], [6.18, 10.46, 9.88], [3.26, 8.53, 7.93], [5.18, 3.65, 10.13], [3.78, 1.21, 8.2], [0.5, 2.64, 9.36], [10.81, 10.37, 1.38], [10.77, 5.41, 1.0], [2.88, 4.43, 6.68], [5.91, 7.67, 2.77], [0.41, 6.74, 6.59], [8.35, 8.41, 6.89], [2.34, 5.33, 9.73], [8.65, 5.07, 8.65], [8.34, 7.71, 0.4], [1.76, 4.26, 3.94], [5.27, 7.09, 10.52], [2.71, 7.02, 1.91], [5.45, 2.03, 1.94], [5.26, 4.93, 4.46], [2.07, 2.12, 0.99], [10.04, 2.44, 2.68], [3.25, 7.64, 4.99], [7.62, 2.46, 4.61], [8.67, 0.54, 7.92], [0.79, 10.29, 7.05], [9.05, 8.01, 3.53], [3.78, 10.04, 2.35]], "O": [[6.28, 3.49, 3.18], [8.27, 1.38, 2.09], [1.23, 2.57, 2.83], [4.23, 6.44, 3.38], [8.86, 4.09, 3.83], [6.71, 6.27, 1.05], [9.32, 3.2, 9.31], [9.23, 6.5, 2.03], [1.17, 3.95, 0.07], [4.08, 5.36, 10.83], [4.41, 5.91, 6.16], [5.27, 9.45, 3.71], [2.51, 0.5, 6.66], [10.11, 8.9, 0.11], [5.66, 0.07, 1.14], [8.18, 0.36, 9.91], [10.11, 9.8, 3.21], [9.67, 10.14, 6.43], [4.4, 6.99, 8.68], [3.87, 1.11, 3.15], [4.13, 10.12, 9.17], [2.06, 10.69, 1.2], [9.65, 6.29, 10.1], [9.3, 3.9, 1.26], [7.03, 6.1, 3.76], [8.15, 2.18, 6.77], [1.31, 5.62, 2.53], [1.46, 3.0, 5.64], [7.51, 8.73, 5.02], [1.41, 6.91, 0.19], [1.74, 8.51, 6.33], [6.55, 4.57, 8.74], [6.82, 8.43, 10.03], [7.62, 6.47, 7.25], [1.62, 6.81, 8.41], [9.77, 1.74, 4.64], [5.72, 1.63, 9.15], [2.46, 8.61, 3.27], [6.77, 3.35, 0.63], [5.13, 1.12, 6.19], [4.53, 8.84, 6.24], [10.07, 7.93, 7.93], [1.85, 5.86, 5.39], [1.5, 4.13, 8.22], [4.19, 3.33, 7.92], [9.69, 7.09, 5.24], [4.35, 8.2, 1.18], [1.41, 9.46, 8.98], [7.62, 8.78, 2.12], [3.99, 2.7, 0.69], [9.85, 4.79, 6.83], [10.68, 1.46, 0.65], [10.72, 1.27, 7.84], [7.02, 10.05, 7.44], [6.7, 4.08, 5.77], [7.21, 0.43, 4.39], [2.24, 1.48, 9.7], [3.67, 3.62, 4.67]], "Sn": [[5.98, 10.09, 5.57], [0.28, 7.84, 9.6], [7.68, 4.8, 2.15]], "Zn": [[7.19, 10.62, 2.44], [9.19, 10.75, 4.64], [2.49, 10.46, 10.22], [5.73, 6.11, 7.55]]}}, "density": {"method": "The volume that VASP's r²SCAN+rVV10 gave after the learned potential's quench.", "known_error": "It was 4% from the measured density (root mean square) in 45 oxide glasses and dense films.", "g_per_cm3": 6.75}, "thermal_conductivity": {"method": "Calculated by the harmonic theory of Allen and Feldman, in r²SCAN+rVV10 without spin, by our plane-wave PAW DFT code. That relaxed the cell's atoms again at its volume, to 0.003 eV/Å, and found its force constants by perturbation theory, at 500 eV and Γ. They were interpolated to 4×4×4 wavevectors, with the long-ranged forces of the Born charges. A mode's diffusivity sums its couplings to the others by the heat flux, and we gave that sum's delta function a Gaussian's standard deviation of 1 meV, which is four spacings of the lower half of the modes. The modes have Bose–Einstein statistics, and the structure is frozen at every temperature. Anharmonicity, the long free paths of sound waves, any electrons' heat and a film's interfaces are left out.", "known_error": "It usually reads low, and it failed its check on films. For about 55 bulk oxide glasses at room temperature, it gave a median 0.8 of the measured value, and 0.65 to 1.1 for eight in ten. About a quarter of those were measured as diffusivities, which we multiplied by our own heat capacities. For 19 oxide and nitride films the median was 0.8 too, but that range was 0.5 to 1.6, and it predicted the changes between one laboratory's films no better than assuming none. In–Zn and In–Ga–Zn oxides read 0.45 to 0.75, and no oxide of Hf or Zr could be checked. Other temperatures are nearly unchecked, and the cold values can be much lower still, as Si₃N₄'s was at 100 K.", "at_300_k_w_per_m_k": 0.797, "along_x_y_and_z_at_300_k_w_per_m_k": [0.812, 0.8, 0.78], "by_temperature_w_per_m_k": {"100 K": 0.448, "150 K": 0.589, "200 K": 0.686, "250 K": 0.752, "300 K": 0.797, "400 K": 0.851, "500 K": 0.879, "600 K": 0.896}}, "dielectric_response": {"method": "Perturbation theory in r²SCAN+rVV10 by our DFT code, on a shifted 2×2×2 mesh, with the ions' part from the harmonic modes at Γ. One soft mode can dominate that part in a cell.", "known_error": "These weren't themselves checked against measurements. In 356 oxide cells both constants were a median 2% above those of a method in VASP, whose static constant erred by about 25% against measured oxides. That one was 1.6 to 1.8 times too high for five of nine films with much La or Zr, and only 0.4 to 0.6 of the four highest measured constants, those of Nb₂O₅, SrTa₂O₆, LaLuO₃ and a bismuth borate.", "electronic_dielectric_constant": 4.47, "static_dielectric_constant": 18.1, "mean_born_charges_e": {"In": 3.24, "O": -2.15, "Sn": 4.16, "Zn": 2.11}}, "run_times": ["r²SCAN+rVV10 relaxation, perturbation theory with a field and Allen–Feldman sums in our DFT code (97 atoms): 503 s on 16 vCPUs (AMD EPYC)."]}